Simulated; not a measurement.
{"formula": "C8H11BF4N6O2", "space_group": "P-1", "property": "relaxed structure and formation energy", "method": {"name": "r²SCAN+rVV10", "program": "dft", "known_error": "On molecular and organic crystals with hydrogen in our tests, none with a Hubbard U, it put 14 formation energies 0.1 eV per atom below their measured enthalpies, and made volumes 5% too small, on average. Its competing phases and elements may have used any of our builds. Put on one zero, their energies agreed within 0.13 meV per atom in nine of ten, but about one magnetic run in fifty ended in another state."}, "notes": ["The hull is built from a list of measured and predicted phases of these elements, in the same method. Most of those were relaxed by a learned potential and then loosely by DFT, which in a few left the potential's cell as it was.", "The formation energy leaves out zero-point energy, which matters with so much hydrogen, and in our tests those of compounds rich in N–H bonds lay 0.06 to 0.19 eV per atom below their measured enthalpies.", "The cohesive energy is relative to free atoms, and not to free molecules.", "An organic compound can lie far above the hull and still keep, since its bonds change only over high barriers.", "The groups are judged by their atoms' distances, and leave out bonds to metals.", "A label such as C1 counts that element's sites, in the structure's order.", "The formation energy is relative to graphite, H₂ molecules, α-rhombohedral B, O₂ molecules, N₂ molecules and F₂ molecules.", "Our list of phases has no other structure of this formula, so none was compared.", "In a crystal of molecules, the gap in r²SCAN+rVV10 was typically 35 to 45% narrower than by G₀W₀ in our tests."], "values": {"formation_energy_eV_per_atom": -0.784, "energy_above_hull_meV_per_atom": 88, "cohesive_energy_eV_per_atom": 4.9, "band_gap_eV": 3.25, "gap_is_direct": false, "least_direct_gap_eV": 3.27, "density_g_per_cm3": 1.81, "volume_Å3_per_atom": 8.88, "magnetic_order": "none", "covalent_groups_of_non_metals_per_formula_unit": {"C4H6N3O": 1, "C4H5N3O": 1, "BF4": 1}, "dimensions_of_bonding": 0, "is_polar": false, "nearest_neighbours_Å": {"H–N": 1.01, "C–H": 1.08, "C–O": 1.24, "C–N": 1.31, "B–F": 1.39}, "neighbours": {"C1 and C6": "2 N at 1.31 to 1.36 Å and 1 C at 1.42 Å", "C2 and C5": "1 O at 1.24 to 1.26 Å and 2 N at 1.34 to 1.38 Å", "C3 and C7": "1 H at 1.08 Å, 1 C at 1.35 to 1.36 Å and 1 N at 1.35 to 1.36 Å (C–C–N 120 to 122°)", "C4 and C8": "1 H at 1.08 Å and 2 C at 1.35 to 1.42 Å (C–C–C 117 to 118°)", "H1": "1 N at 1.04 Å, facing 1 O at 1.73 Å (N–H···O 177°)", "H2, H7 and H8": "1 N at 1.02 to 1.03 Å, facing 1 O at 1.78 to 1.86 Å (N–H···O 165 to 177°)", "H3": "1 N at 1.06 Å, facing 1 N at 1.76 Å (N–H···N 180°)", "H4, H6, H9 and H11": "1 C at 1.08 Å", "H5": "1 N at 1.01 Å, facing 1 F at 2.07 Å (N–H···F 131°)", "H10": "1 N at 1.01 Å, facing 1 F at 1.96 Å (N–H···F 160°)", "B": "4 F at 1.39 to 1.42 Å", "O1 and O2": "1 C at 1.24 to 1.26 Å", "N1, N2 and N5": "1 H at 1.03 to 1.06 Å and 2 C at 1.35 to 1.38 Å (C–N–C 122 to 124°)", "N3 and N6": "2 H at 1.01 to 1.03 Å (119° apart) and 1 C at 1.31 to 1.33 Å", "N4": "2 C at 1.34 and 1.35 Å (119° apart)", "F1, F2, F3 and F4": "1 B at 1.39 to 1.42 Å"}, "lowest_mixture_of_other_formulas": [{"formula": "NH4F", "space_group": "P-43m", "share_of_atoms": 0.261, "formation_energy_eV_per_atom": -0.962, "structure_is_from": "our own calculations"}, {"formula": "C", "share_of_atoms": 0.235}, {"formula": "NH4BF4", "space_group": "Pnma", "share_of_atoms": 0.204, "formation_energy_eV_per_atom": -1.911, "structure_is_from": "the Materials Project"}, {"formula": "NH4HCO3", "space_group": "Pccn", "share_of_atoms": 0.148, "formation_energy_eV_per_atom": -0.965, "structure_is_from": "the Materials Project"}, {"formula": "N2", "space_group": "P4_2/mnm", "share_of_atoms": 0.105, "formation_energy_eV_per_atom": -0.047, "structure_is_from": "the Materials Project"}, {"formula": "NH4B3O5", "space_group": "C2/c", "share_of_atoms": 0.047, "formation_energy_eV_per_atom": -1.793, "structure_is_from": "the Materials Project"}], "energy_above_that_mixture_meV_per_atom": 88}, "structure": {"cell": {"a": 8.022, "b": 8.483, "c": 9.309, "alpha": 112.43, "beta": 87.4, "gamma": 103.54}, "sites": [["C", "2i", 0.0733, 0.1007, 0.3179], ["C", "2i", 0.0882, 0.8032, 0.8315], ["C", "2i", 0.1095, 0.4046, 0.3737], ["C", "2i", 0.1542, 0.2776, 0.4075], ["C", "2i", 0.1892, 0.4079, 0.9357], ["C", "2i", 0.3478, 0.3163, 0.0791], ["C", "2i", 0.3713, 0.6211, 0.1521], ["C", "2i", 0.418, 0.4925, 0.1816], ["H", "2i", 0.0406, 0.5369, 0.769], ["H", "2i", 0.0391, 0.8397, 0.2761], ["H", "2i", 0.1148, 0.0615, 0.8591], ["H", "2i", 0.1662, 0.5425, 0.4352], ["H", "2i", 0.1992, 0.9862, 0.4184], ["H", "2i", 0.2509, 0.3086, 0.4971], ["H", "2i", 0.2303, 0.6759, 0.0033], ["H", "2i", 0.3403, 0.0585, 0.0283], ["H", "2i", 0.4199, 0.7595, 0.2204], ["H", "2i", 0.4803, 0.2103, 0.184], ["H", "2i", 0.5056, 0.5219, 0.2781], ["B", "2i", 0.414, 0.828, 0.5833], ["O", "2i", 0.0864, 0.3787, 0.8255], ["O", "2i", 0.1904, 0.8387, 0.9408], ["N", "2i", 0.0096, 0.6347, 0.7412], ["N", "2i", 0.0453, 0.9313, 0.796], ["N", "2i", 0.107, 0.9659, 0.3381], ["N", "2i", 0.2311, 0.2773, 0.9634], ["N", "2i", 0.2608, 0.5791, 0.0303], ["N", "2i", 0.3968, 0.1851, 0.0956], ["F", "2i", 0.2606, 0.8182, 0.5094], ["F", "2i", 0.3941, 0.673, 0.6134], ["F", "2i", 0.4449, 0.9711, 0.7255], ["F", "2i", 0.4491, 0.1606, 0.5129]], "relaxed_in": "r²SCAN+rVV10", "before_relaxation": {"source": "a measured one from the Crystallography Open Database", "space_group": "P-1", "cell": {"a": 8.226, "b": 8.505, "c": 9.812, "alpha": 111.91, "beta": 90.79, "gamma": 102.23}, "sites": [["C", "2i", 0.0696, 0.0959, 0.3158], ["C", "2i", 0.0855, 0.805, 0.8329], ["C", "2i", 0.1095, 0.3986, 0.3687], ["C", "2i", 0.1505, 0.2726, 0.4029], ["C", "2i", 0.1886, 0.4102, 0.9374], ["C", "2i", 0.3446, 0.3157, 0.0785], ["C", "2i", 0.3734, 0.619, 0.1455], ["C", "2i", 0.4188, 0.4913, 0.1757], ["H", "2i", 0.0292, 0.5535, 0.7635], ["H", "2i", 0.0481, 0.8584, 0.2819], ["H", "2i", 0.098, 0.03, 0.841], ["H", "2i", 0.1614, 0.5144, 0.4249], ["H", "2i", 0.1725, 0.9786, 0.4091], ["H", "2i", 0.2299, 0.2996, 0.4816], ["H", "2i", 0.2375, 0.6622, 0.0092], ["H", "2i", 0.3447, 0.0794, 0.0399], ["H", "2i", 0.4185, 0.7351, 0.2057], ["H", "2i", 0.4626, 0.2054, 0.1698], ["H", "2i", 0.495, 0.5161, 0.2561], ["B", "2i", 0.4054, 0.8278, 0.589], ["O", "2i", 0.0857, 0.3818, 0.8314], ["O", "2i", 0.1864, 0.8393, 0.9396], ["N", "2i", 0.0056, 0.6381, 0.7454], ["N", "2i", 0.0448, 0.9332, 0.7966], ["N", "2i", 0.1002, 0.9625, 0.3382], ["N", "2i", 0.2296, 0.2783, 0.9658], ["N", "2i", 0.2627, 0.5788, 0.028], ["N", "2i", 0.3891, 0.185, 0.0984], ["F", "2i", 0.2595, 0.8244, 0.515], ["F", "2i", 0.3791, 0.6792, 0.6229], ["F", "2i", 0.4479, 0.971, 0.719], ["F", "2i", 0.4667, 0.1735, 0.5002]]}}, "measured": ["Measured at an unlisted temperature: a = 8.226 Å, b = 8.505 Å, c = 9.812 Å, α = 111.91°, β = 90.79° and γ = 102.23° (Armentano et al., New Journal of Chemistry, 2006; COD 7051525). The relaxed volume is 8.2% smaller. In the measured cell, the relaxed fractional coordinates put every atom within 0.27 Å of its measured place."], "notes_on_the_results": {"notes": ["DFT reaches this structure both by itself and after a learned potential has taken the relaxation's first steps. No distortion of lower symmetry was looked for, except any that an order of spins or orbitals brings, so the crystal may be unstable against one.", "Its volume ends 8% smaller than in the measured structure from which it began. The calculation leaves out thermal and zero-point expansion.", "The strongest bonds, judged by their lengths, form separate C₄H₆ON₃, C₄H₅ON₃ and BF₄ groups, and the shortest contact between those is H–O at 1.73 Å. Between atoms other than H it is O–N at 2.77 Å.", "The NH₄F in the mixture lies 11 meV per atom below a measured form, which is in space group P6_3mc (COD 2107259).", "No moments survive from a start with parallel spins.", "The band gap is indirect, from the zone-boundary point k = (0, 0.5, 0) to the zone-boundary point k = (0.5, −0.5, 0.5). The least direct gap lies at the zone-boundary point k = (0, 0.5, 0). Here k is in the reciprocal axes of the conventional cell."]}, "run_times": {"relaxation_and_ground_state": ["The learned potential PET-MAD, first guess at the structure, which DFT may not use (64 atoms): 46 s on 4 vCPUs (AMD EPYC).", "r²SCAN+rVV10 single point, 2 runs (64 atoms, 18 k-points, spin-polarised): 14 to 15 s each on 16 vCPUs (AMD EPYC).", "r²SCAN+rVV10 relaxation, 5 runs (64 atoms): from 9 s (12 k-points, 2 steps) to 69 s (80 k-points, 2 steps) on 16 vCPUs, summing to 2.6 min.", "r²SCAN+rVV10 single point with band energies, 3 runs (64 atoms, 18 k-points): from 13 s (bands at 30 k-points) to 55 s (bands at 96 k-points) on 16 vCPUs, summing to 87 s.", "Together these used 76 vCPU-minutes."]}}